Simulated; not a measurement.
{"material": "amorphous Hf₁O₁.₇₁N₀.₁₉ on 4H-SiC", "family": "amorphous insulators on GaN and silicon carbide", "design": {"channel": "4H-SiC", "host": "Hf", "guest": null, "share": 0.2, "nitrogen": 0.1}, "what": "one periodic stack of amorphous Hf₁O₁.₇₁N₀.₁₉ and 4H-SiC(0001), with two interfaces", "formula": "Hf33C120H24N8O66Si120", "method": "Quenched from the melt with the learned potential PET-MAD, and partly relaxed in r²SCAN with the channel's inner planes held. The barriers use this stack's line-up, HSE06 edges for the channel, and dielectric-dependent PBE0 edges for the vibrating glass. The channel is two mirrored halves, whose backs are capped with hydrogen and face each other across a gap.", "check_against_measurements": {"summary": "Barriers for holes were compared with 18 photoemission values from three groups, mostly of simple oxides on GaN. A change of insulator within one group's values was 0.63 eV off, against 1.03 eV for predicting no change, but among the metal oxides alone it was hardly better than predicting no change. Barriers for electrons failed the same check (1.6 eV off, no better than no change), and oxynitrides, the interface's own dipole and the other properties are unchecked.", "properties": {"barrier for holes": {"bar": "missed, with an error in a change of 0.63 eV, where 0.5 was allowed and predicting no change gives 1.03", "least_change_taken_as_resolved": "0.65 eV"}}, "failed": {"barrier for electrons": "an error in a change of 1.63 eV, against a bar of 0.50 and 1.60 for predicting no change"}}, "known_limit": "Against 12 measured cases on GaN and SiC, ten of this method's conduction edges were within about 0.8 eV, as often high as low. MgO's was about 3 eV too low, and that of an oxide of Al and Ti 1.5 eV too high. So a change in the barrier for electrons between insulators was no better than predicting none.", "caveats": ["By our own rule, a cell is partly crystallised if its cations' strongest Bragg peak is over half a perfect crystal's. Glassy ones have 0.15 to 0.4 of it, and some lie between.", "The hybrid's gaps of these glasses can miss those of real films by about 2 eV either way. Silica's is 9.9 eV against a measured 8.9 (Afanas'ev and Stesmans, 2000), and MgO's barriers on GaN are 2.3 eV for holes and 0.1 for electrons, against a measured 1.2 and 2.8 (Supardan and colleagues, 2019)."], "against_photoemission": "This very pair wasn't compared. In the check's HfO₂ on 4H-SiC, the insulator's conduction edge over the channel's valence edge is 0.23 eV above one group's measured value, and the barrier for holes is 0.57 eV above one group's measured value. Nitrogen moves the valence edge, and this design may miss by another amount.", "quench_ps": 13.8, "partly_crystallised": false, "strongest_bragg_peak_of_the_cations": 0.304, "barriers_ev": {"electrons": 0.505, "holes": 1.655}, "r2scan_gap_at_one_k_point_ev": 2.736, "largest_force_left_ev_angstrom": 0.085, "structure_from_learned_potential": {"lattice_angstrom": [[9.228, 5.328, 0.0], [-9.228, 5.328, 0.0], [0.0, 0.0, 43.605]], "sites_fractional": [["Si", 0.0016, 0.4961, 0.6293], ["Si", 0.1681, 0.8311, 0.6276], ["Si", 0.997, 0.9963, 0.6282], ["Si", 0.1656, 0.3287, 0.6285], ["Si", 0.3317, 0.6614, 0.629], ["Si", 0.3334, 0.1622, 0.6274], ["Si", 0.5016, 0.496, 0.6294], ["Si", 0.6644, 0.825, 0.629], ["Si", 0.5001, 0.9936, 0.6284], ["Si", 0.6646, 0.3272, 0.6286], ["Si", 0.8334, 0.6635, 0.6288], ["Si", 0.8316, 0.1608, 0.6296], ["C", 0.1673, 0.6633, 0.6142], ["C", 0.3345, 0.9971, 0.6134], ["C", 0.1654, 0.1628, 0.6144], ["C", 0.3333, 0.4959, 0.615], ["C", 0.4989, 0.8262, 0.6145], ["C", 0.4993, 0.3303, 0.6139], ["C", 0.6667, 0.662, 0.6142], ["C", 0.83, 0.9941, 0.6144], ["C", 0.667, 0.1623, 0.6141], ["C", 0.8337, 0.4964, 0.6154], ["C", 0.9994, 0.8308, 0.614], ["C", 0.9989, 0.3283, 0.6146], ["Si", 0.1669, 0.6661, 0.5708], ["Si", 0.3337, 0.9997, 0.5705], ["Si", 0.1662, 0.1661, 0.5708], ["Si", 0.3334, 0.4995, 0.5711], ["Si", 0.4997, 0.8319, 0.571], ["Si", 0.5, 0.3331, 0.5708], ["Si", 0.6667, 0.666, 0.5709], ["Si", 0.8324, 0.9988, 0.571], ["Si", 0.6669, 0.166, 0.571], ["Si", 0.8334, 0.4994, 0.5713], ["Si", 0.9996, 0.8329, 0.5708], ["Si", 0.9995, 0.3323, 0.5711], ["C", 0.1667, 0.5, 0.5564], ["C", 0.3333, 0.8333, 0.5564], ["C", 0.1667, 1.0, 0.5564], ["C", 0.3333, 0.3333, 0.5564], ["C", 0.5, 0.6667, 0.5564], ["C", 0.5, 0.1667, 0.5564], ["C", 0.6667, 0.5, 0.5564], ["C", 0.8333, 0.8333, 0.5564], ["C", 0.6667, 1.0, 0.5564], ["C", 0.8333, 0.3333, 0.5564], ["C", 0.0, 0.6667, 0.5564], ["C", 0.0, 0.1667, 0.5564], ["Si", 0.1667, 0.5, 0.513], ["Si", 0.3333, 0.8333, 0.513], ["Si", 0.1667, 1.0, 0.513], ["Si", 0.3333, 0.3333, 0.513], ["Si", 0.5, 0.6667, 0.513], ["Si", 0.5, 0.1667, 0.513], ["Si", 0.6667, 0.5, 0.513], ["Si", 0.8333, 0.8333, 0.513], ["Si", 0.6667, 1.0, 0.513], ["Si", 0.8333, 0.3333, 0.513], ["Si", 0.0, 0.6667, 0.513], ["Si", 0.0, 0.1667, 0.513], ["C", 0.1667, 0.6667, 0.4985], ["C", 0.3333, 0.0, 0.4985], ["C", 0.1667, 0.1667, 0.4985], ["C", 0.3333, 0.5, 0.4985], ["C", 0.5, 0.8333, 0.4985], ["C", 0.5, 0.3333, 0.4985], ["C", 0.6667, 0.6667, 0.4985], ["C", 0.8333, 0.0, 0.4985], ["C", 0.6667, 0.1667, 0.4985], ["C", 0.8333, 0.5, 0.4985], ["C", 0.0, 0.8333, 0.4985], ["C", 0.0, 0.3333, 0.4985], ["Si", 0.1667, 0.6667, 0.4552], ["Si", 0.3333, 0.0, 0.4552], ["Si", 0.1667, 0.1667, 0.4552], ["Si", 0.3333, 0.5, 0.4552], ["Si", 0.5, 0.8333, 0.4552], ["Si", 0.5, 0.3333, 0.4552], ["Si", 0.6667, 0.6667, 0.4552], ["Si", 0.8333, 0.0, 0.4552], ["Si", 0.6667, 0.1667, 0.4552], ["Si", 0.8333, 0.5, 0.4552], ["Si", 0.0, 0.8333, 0.4552], ["Si", 0.0, 0.3333, 0.4552], ["C", 1.0, 0.5, 0.4409], ["C", 0.1667, 0.8333, 0.4409], ["C", 0.0, 0.0, 0.4409], ["C", 0.1667, 0.3333, 0.4409], ["C", 0.3333, 0.6667, 0.4409], ["C", 0.3333, 0.1667, 0.4409], ["C", 0.5, 0.5, 0.4409], ["C", 0.6667, 0.8333, 0.4409], ["C", 0.5, 1.0, 0.4409], ["C", 0.6667, 0.3333, 0.4409], ["C", 0.8333, 0.6667, 0.4409], ["C", 0.8333, 0.1667, 0.4409], ["Si", 1.0, 0.5, 0.3975], ["Si", 0.1667, 0.8333, 0.3975], ["Si", 0.0, 0.0, 0.3975], ["Si", 0.1667, 0.3333, 0.3975], ["Si", 0.3333, 0.6667, 0.3975], ["Si", 0.3333, 0.1667, 0.3975], ["Si", 0.5, 0.5, 0.3975], ["Si", 0.6667, 0.8333, 0.3975], ["Si", 0.5, 1.0, 0.3975], ["Si", 0.6667, 0.3333, 0.3975], ["Si", 0.8333, 0.6667, 0.3975], ["Si", 0.8333, 0.1667, 0.3975], ["C", 0.1667, 0.6667, 0.383], ["C", 0.3333, 0.0, 0.383], ["C", 0.1667, 0.1667, 0.383], ["C", 0.3333, 0.5, 0.383], ["C", 0.5, 0.8333, 0.383], ["C", 0.5, 0.3333, 0.383], ["C", 0.6667, 0.6667, 0.383], ["C", 0.8333, 0.0, 0.383], ["C", 0.6667, 0.1667, 0.383], ["C", 0.8333, 0.5, 0.383], ["C", 0.0, 0.8333, 0.383], ["C", 0.0, 0.3333, 0.383], ["H", 0.1667, 0.6667, 0.3585], ["H", 0.3333, 0.0, 0.3585], ["H", 0.1667, 0.1667, 0.3585], ["H", 0.3333, 0.5, 0.3585], ["H", 0.5, 0.8333, 0.3585], ["H", 0.5, 0.3333, 0.3585], ["H", 0.6667, 0.6667, 0.3585], ["H", 0.8333, 0.0, 0.3585], ["H", 0.6667, 0.1667, 0.3585], ["H", 0.8333, 0.5, 0.3585], ["H", 0.0, 0.8333, 0.3585], ["H", 0.0, 0.3333, 0.3585], ["Si", 0.0007, 0.5056, 0.0006], ["Si", 0.1656, 0.8379, 0.0005], ["Si", 0.0057, 0.011, 0.9988], ["Si", 0.1681, 0.3399, 0.9987], ["Si", 0.3338, 0.6708, 0.0008], ["Si", 0.3357, 0.1733, 0.9999], ["Si", 0.5006, 0.5056, 0.0002], ["Si", 0.6655, 0.8404, 0.0012], ["Si", 0.5, 0.0065, 0.9997], ["Si", 0.6714, 0.3415, 0.9983], ["Si", 0.8346, 0.6775, 0.0014], ["Si", 0.8322, 0.171, 0.9985], ["C", 0.1673, 0.6709, 0.0145], ["C", 0.3339, 0.005, 0.0142], ["C", 0.1704, 0.1746, 0.0141], ["C", 0.3341, 0.5048, 0.0145], ["C", 0.4989, 0.8392, 0.0143], ["C", 0.5034, 0.3387, 0.0139], ["C", 0.6662, 0.673, 0.0147], ["C", 0.835, 0.0059, 0.0138], ["C", 0.6669, 0.1722, 0.0137], ["C", 0.8348, 0.5076, 0.0139], ["C", 0.0015, 0.8413, 0.0147], ["C", 0.9993, 0.337, 0.0136], ["Si", 0.1667, 0.6671, 0.0579], ["Si", 0.3336, 0.0011, 0.0577], ["Si", 0.1673, 0.1681, 0.0574], ["Si", 0.3332, 0.5003, 0.0577], ["Si", 0.4998, 0.8345, 0.0579], ["Si", 0.5006, 0.3339, 0.0574], ["Si", 0.6665, 0.6677, 0.058], ["Si", 0.834, 0.0014, 0.0574], ["Si", 0.6666, 0.1677, 0.0573], ["Si", 0.8333, 0.5009, 0.0576], ["Si", 0.0003, 0.835, 0.0578], ["Si", 0.9997, 0.3335, 0.0573], ["C", 0.1667, 0.5, 0.0721], ["C", 0.3333, 0.8333, 0.0721], ["C", 0.1667, 1.0, 0.0721], ["C", 0.3333, 0.3333, 0.0721], ["C", 0.5, 0.6667, 0.0721], ["C", 0.5, 0.1667, 0.0721], ["C", 0.6667, 0.5, 0.0721], ["C", 0.8333, 0.8333, 0.0721], ["C", 0.6667, 1.0, 0.0721], ["C", 0.8333, 0.3333, 0.0721], ["C", 0.0, 0.6667, 0.0721], ["C", 0.0, 0.1667, 0.0721], ["Si", 0.1667, 0.5, 0.1155], ["Si", 0.3333, 0.8333, 0.1155], ["Si", 0.1667, 1.0, 0.1155], ["Si", 0.3333, 0.3333, 0.1155], ["Si", 0.5, 0.6667, 0.1155], ["Si", 0.5, 0.1667, 0.1155], ["Si", 0.6667, 0.5, 0.1155], ["Si", 0.8333, 0.8333, 0.1155], ["Si", 0.6667, 1.0, 0.1155], ["Si", 0.8333, 0.3333, 0.1155], ["Si", 0.0, 0.6667, 0.1155], ["Si", 0.0, 0.1667, 0.1155], ["C", 0.1667, 0.6667, 0.1299], ["C", 0.3333, 0.0, 0.1299], ["C", 0.1667, 0.1667, 0.1299], ["C", 0.3333, 0.5, 0.1299], ["C", 0.5, 0.8333, 0.1299], ["C", 0.5, 0.3333, 0.1299], ["C", 0.6667, 0.6667, 0.1299], ["C", 0.8333, 0.0, 0.1299], ["C", 0.6667, 0.1667, 0.1299], ["C", 0.8333, 0.5, 0.1299], ["C", 0.0, 0.8333, 0.1299], ["C", 0.0, 0.3333, 0.1299], ["Si", 0.1667, 0.6667, 0.1732], ["Si", 0.3333, 0.0, 0.1732], ["Si", 0.1667, 0.1667, 0.1732], ["Si", 0.3333, 0.5, 0.1732], ["Si", 0.5, 0.8333, 0.1732], ["Si", 0.5, 0.3333, 0.1732], ["Si", 0.6667, 0.6667, 0.1732], ["Si", 0.8333, 0.0, 0.1732], ["Si", 0.6667, 0.1667, 0.1732], ["Si", 0.8333, 0.5, 0.1732], ["Si", 0.0, 0.8333, 0.1732], ["Si", 0.0, 0.3333, 0.1732], ["C", 1.0, 0.5, 0.1875], ["C", 0.1667, 0.8333, 0.1875], ["C", 0.0, 0.0, 0.1875], ["C", 0.1667, 0.3333, 0.1875], ["C", 0.3333, 0.6667, 0.1875], ["C", 0.3333, 0.1667, 0.1875], ["C", 0.5, 0.5, 0.1875], ["C", 0.6667, 0.8333, 0.1875], ["C", 0.5, 1.0, 0.1875], ["C", 0.6667, 0.3333, 0.1875], ["C", 0.8333, 0.6667, 0.1875], ["C", 0.8333, 0.1667, 0.1875], ["Si", 1.0, 0.5, 0.231], ["Si", 0.1667, 0.8333, 0.231], ["Si", 0.0, 0.0, 0.231], ["Si", 0.1667, 0.3333, 0.231], ["Si", 0.3333, 0.6667, 0.231], ["Si", 0.3333, 0.1667, 0.231], ["Si", 0.5, 0.5, 0.231], ["Si", 0.6667, 0.8333, 0.231], ["Si", 0.5, 1.0, 0.231], ["Si", 0.6667, 0.3333, 0.231], ["Si", 0.8333, 0.6667, 0.231], ["Si", 0.8333, 0.1667, 0.231], ["C", 0.1667, 0.6667, 0.2454], ["C", 0.3333, 0.0, 0.2454], ["C", 0.1667, 0.1667, 0.2454], ["C", 0.3333, 0.5, 0.2454], ["C", 0.5, 0.8333, 0.2454], ["C", 0.5, 0.3333, 0.2454], ["C", 0.6667, 0.6667, 0.2454], ["C", 0.8333, 0.0, 0.2454], ["C", 0.6667, 0.1667, 0.2454], ["C", 0.8333, 0.5, 0.2454], ["C", 0.0, 0.8333, 0.2454], ["C", 0.0, 0.3333, 0.2454], ["H", 0.1667, 0.6667, 0.27], ["H", 0.3333, 0.0, 0.27], ["H", 0.1667, 0.1667, 0.27], ["H", 0.3333, 0.5, 0.27], ["H", 0.5, 0.8333, 0.27], ["H", 0.5, 0.3333, 0.27], ["H", 0.6667, 0.6667, 0.27], ["H", 0.8333, 0.0, 0.27], ["H", 0.6667, 0.1667, 0.27], ["H", 0.8333, 0.5, 0.27], ["H", 0.0, 0.8333, 0.27], ["H", 0.0, 0.3333, 0.27], ["O", 0.3588, 0.9342, 0.7219], ["O", 0.3342, 0.6702, 0.9625], ["O", 0.6609, 0.813, 0.6676], ["Hf", 0.0197, 0.835, 0.6928], ["O", 0.6249, 0.9227, 0.7202], ["O", 0.8355, 0.6734, 0.6669], ["O", 0.5148, 0.5034, 0.6669], ["O", 0.1665, 0.8419, 0.9633], ["O", 0.9066, 0.0835, 0.7374], ["O", 0.3299, 0.3079, 0.9059], ["O", 0.1798, 0.9467, 0.7763], ["Hf", 0.011, 0.2795, 0.7571], ["O", 0.2764, 0.6483, 0.7308], ["N", 0.122, 0.0134, 0.7204], ["Hf", 0.0097, 0.9345, 0.8716], ["O", 0.6269, 0.9875, 0.9067], ["Hf", 0.2857, 0.1434, 0.7957], ["Hf", 0.8575, 0.5582, 0.9326], ["O", 0.3346, 0.1618, 0.6654], ["O", 0.4329, 0.8219, 0.8505], ["O", 0.7085, 0.454, 0.7876], ["O", 0.646, 0.0859, 0.833], ["Hf", 0.3595, 0.2044, 0.8693], ["O", 0.3365, 0.8454, 0.9125], ["Hf", 0.2238, 0.2067, 0.7001], ["Hf", 0.5081, 0.1525, 0.6918], ["N", 0.2022, 0.3571, 0.7285], ["O", 0.0134, 0.5543, 0.9053], ["O", 0.1895, 0.0244, 0.9013], ["Hf", 0.6726, 0.1731, 0.9314], ["N", 0.6846, 0.3538, 0.958], ["O", 0.4372, 0.5908, 0.8061], ["Hf", 0.5364, 0.474, 0.8173], ["O", 0.0359, 0.8069, 0.8435], ["O", 0.5033, 0.5044, 0.9629], ["Hf", 0.7181, 0.2923, 0.8153], ["O", 0.6416, 0.2202, 0.7275], ["O", 0.4138, 0.2532, 0.7191], ["Hf", 0.9702, 0.4069, 0.8721], ["O", 0.9183, 0.0401, 0.9044], ["Hf", 0.8332, 0.8727, 0.9371], ["O", 0.6338, 0.7485, 0.9089], ["Hf", 0.3036, 0.9835, 0.9329], ["O", 0.4825, 0.1701, 0.9092], ["Hf", 0.4807, 0.792, 0.9271], ["O", 0.3595, 0.8233, 0.7862], ["Hf", 0.4348, 0.9582, 0.8201], ["O", 0.4993, 0.1625, 0.7879], ["O", 0.1632, 0.8318, 0.6647], ["Hf", 0.2189, 0.8008, 0.7537], ["O", 0.0033, 0.5164, 0.9625], ["O", 0.8506, 0.3132, 0.7785], ["Hf", 0.1196, 0.196, 0.9265], ["O", 0.836, 0.694, 0.963], ["O", 0.8779, 0.4628, 0.8375], ["Hf", 0.5089, 0.3645, 0.9338], ["O", 0.4145, 0.361, 0.7756], ["O", 0.3256, 0.6516, 0.668], ["O", 0.7324, 0.6204, 0.8346], ["O", 0.8768, 0.7763, 0.7811], ["Hf", 0.4415, 0.8282, 0.6994], ["Hf", 0.6978, 0.6505, 0.8792], ["Hf", 0.6572, 0.624, 0.6997], ["O", 0.3438, 0.175, 0.9616], ["O", 0.6487, 0.312, 0.6657], ["O", 0.9937, 0.9971, 0.6665], ["O", 0.0197, 0.4939, 0.6662], ["O", 0.0348, 0.6277, 0.7803], ["O", 0.5579, 0.3129, 0.8427], ["Hf", 0.8011, 0.9894, 0.697], ["O", 0.4953, 0.5361, 0.8614], ["Hf", 0.1622, 0.5104, 0.9335], ["O", 0.3257, 0.3075, 0.8299], ["Hf", 0.8927, 0.5074, 0.7476], ["N", 0.495, 0.9833, 0.6671], ["O", 0.1597, 0.4155, 0.7878], ["Hf", 0.9877, 0.9579, 0.758], ["N", 0.0819, 0.1365, 0.7887], ["O", 0.4975, 0.0072, 0.9608], ["O", 0.8136, 0.1674, 0.961], ["O", 0.0755, 0.3398, 0.904], ["Hf", 0.5639, 0.3186, 0.7516], ["Hf", 0.1575, 0.4849, 0.6959], ["O", 0.9001, 0.7678, 0.9054], ["O", 0.513, 0.6082, 0.7303], ["Hf", 0.7606, 0.0443, 0.8698], ["Hf", 0.1136, 0.2742, 0.8254], ["O", 0.7161, 0.506, 0.7276], ["O", 0.1704, 0.3295, 0.6671], ["N", 0.0096, 0.0227, 0.9598], ["O", 0.9204, 0.2169, 0.8452], ["O", 0.3367, 0.6094, 0.9021], ["O", 0.161, 0.4724, 0.8478], ["O", 0.8318, 0.145, 0.6671], ["O", 0.8318, 0.8201, 0.7159], ["N", 0.1665, 0.3503, 0.9596], ["Hf", 0.3489, 0.5218, 0.7599], ["Hf", 0.9169, 0.6687, 0.8124], ["O", 0.6569, 0.842, 0.9631], ["O", 0.8033, 0.8869, 0.8575], ["O", 0.7897, 0.2479, 0.8925], ["O", 0.0297, 0.6971, 0.7246], ["O", 0.1295, 0.1401, 0.8587], ["Hf", 0.3662, 0.6166, 0.8539], ["O", 0.9827, 0.4103, 0.7257], ["O", 0.3138, 0.045, 0.8353], ["N", 0.6814, 0.4881, 0.9056]]}, "structure_after_r2scan": {"lattice_angstrom": [[9.228, 5.328, 0.0], [-9.228, 5.328, 0.0], [0.0, 0.0, 43.605]], "sites_fractional": [["Si", 0.0009, 0.4951, 0.6292], ["Si", 0.1674, 0.8303, 0.6274], ["Si", 0.9968, 0.9956, 0.6282], ["Si", 0.1652, 0.3285, 0.6284], ["Si", 0.3308, 0.6607, 0.6288], ["Si", 0.3324, 0.1617, 0.6272], ["Si", 0.5014, 0.4956, 0.6292], ["Si", 0.6642, 0.8244, 0.6288], ["Si", 0.4996, 0.9935, 0.6284], ["Si", 0.6635, 0.3261, 0.6286], ["Si", 0.8328, 0.6623, 0.6286], ["Si", 0.8311, 0.1596, 0.6298], ["C", 0.1664, 0.6627, 0.6141], ["C", 0.3338, 0.9966, 0.6134], ["C", 0.1648, 0.1625, 0.6144], ["C", 0.3329, 0.4956, 0.615], ["C", 0.4985, 0.826, 0.6145], ["C", 0.4987, 0.3296, 0.6139], ["C", 0.6665, 0.6615, 0.614], ["C", 0.83, 0.9936, 0.6144], ["C", 0.6669, 0.1619, 0.6142], ["C", 0.8329, 0.4953, 0.6154], ["C", 0.9989, 0.8299, 0.614], ["C", 0.9982, 0.3275, 0.6147], ["Si", 0.1668, 0.666, 0.5708], ["Si", 0.3337, 0.9996, 0.5706], ["Si", 0.1661, 0.166, 0.5708], ["Si", 0.3334, 0.4994, 0.5711], ["Si", 0.4996, 0.8319, 0.571], ["Si", 0.4999, 0.3329, 0.5708], ["Si", 0.6667, 0.6659, 0.5708], ["Si", 0.8324, 0.9987, 0.571], ["Si", 0.6669, 0.1659, 0.5711], ["Si", 0.8333, 0.4991, 0.5713], ["Si", 0.9994, 0.8328, 0.5708], ["Si", 0.9993, 0.332, 0.5712], ["C", 0.1667, 0.5, 0.5564], ["C", 0.3333, 0.8333, 0.5564], ["C", 0.1667, 1.0, 0.5564], ["C", 0.3333, 0.3333, 0.5564], ["C", 0.5, 0.6667, 0.5564], ["C", 0.5, 0.1667, 0.5564], ["C", 0.6667, 0.5, 0.5564], ["C", 0.8333, 0.8333, 0.5564], ["C", 0.6667, 1.0, 0.5564], ["C", 0.8333, 0.3333, 0.5564], ["C", 0.0, 0.6667, 0.5564], ["C", 0.0, 0.1667, 0.5564], ["Si", 0.1667, 0.5, 0.513], ["Si", 0.3333, 0.8333, 0.513], ["Si", 0.1667, 1.0, 0.513], ["Si", 0.3333, 0.3333, 0.513], ["Si", 0.5, 0.6667, 0.513], ["Si", 0.5, 0.1667, 0.513], ["Si", 0.6667, 0.5, 0.513], ["Si", 0.8333, 0.8333, 0.513], ["Si", 0.6667, 1.0, 0.513], ["Si", 0.8333, 0.3333, 0.513], ["Si", 0.0, 0.6667, 0.513], ["Si", 0.0, 0.1667, 0.513], ["C", 0.1667, 0.6667, 0.4985], ["C", 0.3333, 0.0, 0.4985], ["C", 0.1667, 0.1667, 0.4985], ["C", 0.3333, 0.5, 0.4985], ["C", 0.5, 0.8333, 0.4985], ["C", 0.5, 0.3333, 0.4985], ["C", 0.6667, 0.6667, 0.4985], ["C", 0.8333, 0.0, 0.4985], ["C", 0.6667, 0.1667, 0.4985], ["C", 0.8333, 0.5, 0.4985], ["C", 0.0, 0.8333, 0.4985], ["C", 0.0, 0.3333, 0.4985], ["Si", 0.1667, 0.6667, 0.4552], ["Si", 0.3333, 0.0, 0.4552], ["Si", 0.1667, 0.1667, 0.4552], ["Si", 0.3333, 0.5, 0.4552], ["Si", 0.5, 0.8333, 0.4552], ["Si", 0.5, 0.3333, 0.4552], ["Si", 0.6667, 0.6667, 0.4552], ["Si", 0.8333, 0.0, 0.4552], ["Si", 0.6667, 0.1667, 0.4552], ["Si", 0.8333, 0.5, 0.4552], ["Si", 0.0, 0.8333, 0.4552], ["Si", 0.0, 0.3333, 0.4552], ["C", 1.0, 0.5, 0.4409], ["C", 0.1667, 0.8333, 0.4409], ["C", 0.0, 0.0, 0.4409], ["C", 0.1667, 0.3333, 0.4409], ["C", 0.3333, 0.6667, 0.4409], ["C", 0.3333, 0.1667, 0.4409], ["C", 0.5, 0.5, 0.4409], ["C", 0.6667, 0.8333, 0.4409], ["C", 0.5, 1.0, 0.4409], ["C", 0.6667, 0.3333, 0.4409], ["C", 0.8333, 0.6667, 0.4409], ["C", 0.8333, 0.1667, 0.4409], ["Si", 1.0, 0.5, 0.3975], ["Si", 0.1667, 0.8333, 0.3975], ["Si", 0.0, 0.0, 0.3975], ["Si", 0.1667, 0.3333, 0.3975], ["Si", 0.3333, 0.6667, 0.3975], ["Si", 0.3333, 0.1667, 0.3975], ["Si", 0.5, 0.5, 0.3975], ["Si", 0.6667, 0.8333, 0.3975], ["Si", 0.5, 1.0, 0.3975], ["Si", 0.6667, 0.3333, 0.3975], ["Si", 0.8333, 0.6667, 0.3975], ["Si", 0.8333, 0.1667, 0.3975], ["C", 0.1667, 0.6667, 0.383], ["C", 0.3333, 0.0, 0.383], ["C", 0.1667, 0.1667, 0.383], ["C", 0.3333, 0.5, 0.383], ["C", 0.5, 0.8333, 0.383], ["C", 0.5, 0.3333, 0.383], ["C", 0.6667, 0.6667, 0.383], ["C", 0.8333, 0.0, 0.383], ["C", 0.6667, 0.1667, 0.383], ["C", 0.8333, 0.5, 0.383], ["C", 0.0, 0.8333, 0.383], ["C", 0.0, 0.3333, 0.383], ["H", 0.1667, 0.6667, 0.3585], ["H", 0.3333, 0.0, 0.3585], ["H", 0.1667, 0.1667, 0.3585], ["H", 0.3333, 0.5, 0.3585], ["H", 0.5, 0.8333, 0.3585], ["H", 0.5, 0.3333, 0.3585], ["H", 0.6667, 0.6667, 0.3585], ["H", 0.8333, 0.0, 0.3585], ["H", 0.6667, 0.1667, 0.3585], ["H", 0.8333, 0.5, 0.3585], ["H", 0.0, 0.8333, 0.3585], ["H", 0.0, 0.3333, 0.3585], ["Si", 0.0006, 0.5046, 0.0006], ["Si", 0.1651, 0.8364, 0.0005], ["Si", 0.0046, 0.009, 0.9988], ["Si", 0.1677, 0.3387, 0.9986], ["Si", 0.3333, 0.6694, 0.0008], ["Si", 0.3346, 0.1718, 1.0], ["Si", 0.5002, 0.5044, 0.0002], ["Si", 0.665, 0.8385, 0.0012], ["Si", 0.4997, 0.0049, 0.9998], ["Si", 0.6711, 0.3403, 0.9981], ["Si", 0.8343, 0.676, 0.0015], ["Si", 0.8316, 0.1696, 0.9987], ["C", 0.1673, 0.67, 0.0146], ["C", 0.3335, 0.0038, 0.0141], ["C", 0.1696, 0.1733, 0.014], ["C", 0.3339, 0.5039, 0.0144], ["C", 0.4986, 0.8379, 0.0142], ["C", 0.5027, 0.3375, 0.0138], ["C", 0.666, 0.6716, 0.0147], ["C", 0.8342, 0.0045, 0.0138], ["C", 0.6664, 0.171, 0.0136], ["C", 0.8346, 0.5067, 0.0139], ["C", 0.0012, 0.8398, 0.0147], ["C", 0.9988, 0.3359, 0.0136], ["Si", 0.1667, 0.6669, 0.0578], ["Si", 0.3335, 0.0008, 0.0576], ["Si", 0.1671, 0.1679, 0.0574], ["Si", 0.3331, 0.5001, 0.0576], ["Si", 0.4996, 0.8342, 0.0578], ["Si", 0.5005, 0.3336, 0.0573], ["Si", 0.6664, 0.6674, 0.0579], ["Si", 0.8338, 0.001, 0.0574], ["Si", 0.6664, 0.1675, 0.0573], ["Si", 0.8332, 0.5007, 0.0576], ["Si", 0.0003, 0.8347, 0.0578], ["Si", 0.9996, 0.3332, 0.0572], ["C", 0.1667, 0.5, 0.0721], ["C", 0.3333, 0.8333, 0.0721], ["C", 0.1667, 1.0, 0.0721], ["C", 0.3333, 0.3333, 0.0721], ["C", 0.5, 0.6667, 0.0721], ["C", 0.5, 0.1667, 0.0721], ["C", 0.6667, 0.5, 0.0721], ["C", 0.8333, 0.8333, 0.0721], ["C", 0.6667, 1.0, 0.0721], ["C", 0.8333, 0.3333, 0.0721], ["C", 0.0, 0.6667, 0.0721], ["C", 0.0, 0.1667, 0.0721], ["Si", 0.1667, 0.5, 0.1155], ["Si", 0.3333, 0.8333, 0.1155], ["Si", 0.1667, 1.0, 0.1155], ["Si", 0.3333, 0.3333, 0.1155], ["Si", 0.5, 0.6667, 0.1155], ["Si", 0.5, 0.1667, 0.1155], ["Si", 0.6667, 0.5, 0.1155], ["Si", 0.8333, 0.8333, 0.1155], ["Si", 0.6667, 1.0, 0.1155], ["Si", 0.8333, 0.3333, 0.1155], ["Si", 0.0, 0.6667, 0.1155], ["Si", 0.0, 0.1667, 0.1155], ["C", 0.1667, 0.6667, 0.1299], ["C", 0.3333, 0.0, 0.1299], ["C", 0.1667, 0.1667, 0.1299], ["C", 0.3333, 0.5, 0.1299], ["C", 0.5, 0.8333, 0.1299], ["C", 0.5, 0.3333, 0.1299], ["C", 0.6667, 0.6667, 0.1299], ["C", 0.8333, 0.0, 0.1299], ["C", 0.6667, 0.1667, 0.1299], ["C", 0.8333, 0.5, 0.1299], ["C", 0.0, 0.8333, 0.1299], ["C", 0.0, 0.3333, 0.1299], ["Si", 0.1667, 0.6667, 0.1732], ["Si", 0.3333, 0.0, 0.1732], ["Si", 0.1667, 0.1667, 0.1732], ["Si", 0.3333, 0.5, 0.1732], ["Si", 0.5, 0.8333, 0.1732], ["Si", 0.5, 0.3333, 0.1732], ["Si", 0.6667, 0.6667, 0.1732], ["Si", 0.8333, 0.0, 0.1732], ["Si", 0.6667, 0.1667, 0.1732], ["Si", 0.8333, 0.5, 0.1732], ["Si", 0.0, 0.8333, 0.1732], ["Si", 0.0, 0.3333, 0.1732], ["C", 1.0, 0.5, 0.1875], ["C", 0.1667, 0.8333, 0.1875], ["C", 0.0, 0.0, 0.1875], ["C", 0.1667, 0.3333, 0.1875], ["C", 0.3333, 0.6667, 0.1875], ["C", 0.3333, 0.1667, 0.1875], ["C", 0.5, 0.5, 0.1875], ["C", 0.6667, 0.8333, 0.1875], ["C", 0.5, 1.0, 0.1875], ["C", 0.6667, 0.3333, 0.1875], ["C", 0.8333, 0.6667, 0.1875], ["C", 0.8333, 0.1667, 0.1875], ["Si", 1.0, 0.5, 0.231], ["Si", 0.1667, 0.8333, 0.231], ["Si", 0.0, 0.0, 0.231], ["Si", 0.1667, 0.3333, 0.231], ["Si", 0.3333, 0.6667, 0.231], ["Si", 0.3333, 0.1667, 0.231], ["Si", 0.5, 0.5, 0.231], ["Si", 0.6667, 0.8333, 0.231], ["Si", 0.5, 1.0, 0.231], ["Si", 0.6667, 0.3333, 0.231], ["Si", 0.8333, 0.6667, 0.231], ["Si", 0.8333, 0.1667, 0.231], ["C", 0.1667, 0.6667, 0.2454], ["C", 0.3333, 0.0, 0.2454], ["C", 0.1667, 0.1667, 0.2454], ["C", 0.3333, 0.5, 0.2454], ["C", 0.5, 0.8333, 0.2454], ["C", 0.5, 0.3333, 0.2454], ["C", 0.6667, 0.6667, 0.2454], ["C", 0.8333, 0.0, 0.2454], ["C", 0.6667, 0.1667, 0.2454], ["C", 0.8333, 0.5, 0.2454], ["C", 0.0, 0.8333, 0.2454], ["C", 0.0, 0.3333, 0.2454], ["H", 0.1667, 0.6667, 0.27], ["H", 0.3333, 0.0, 0.27], ["H", 0.1667, 0.1667, 0.27], ["H", 0.3333, 0.5, 0.27], ["H", 0.5, 0.8333, 0.27], ["H", 0.5, 0.3333, 0.27], ["H", 0.6667, 0.6667, 0.27], ["H", 0.8333, 0.0, 0.27], ["H", 0.6667, 0.1667, 0.27], ["H", 0.8333, 0.5, 0.27], ["H", 0.0, 0.8333, 0.27], ["H", 0.0, 0.3333, 0.27], ["O", 0.3559, 0.9311, 0.7218], ["O", 0.3325, 0.6678, 0.9624], ["O", 0.6611, 0.8112, 0.6672], ["Hf", 0.0185, 0.8311, 0.6928], ["O", 0.6206, 0.911, 0.7199], ["O", 0.8352, 0.6713, 0.6667], ["O", 0.5141, 0.5018, 0.6666], ["O", 0.1657, 0.8397, 0.9633], ["O", 0.9018, 0.0783, 0.7381], ["O", 0.3304, 0.3051, 0.9057], ["O", 0.182, 0.9471, 0.7758], ["Hf", 0.0097, 0.2755, 0.7572], ["O", 0.2784, 0.6457, 0.731], ["N", 0.1186, 0.0097, 0.7205], ["Hf", 0.0099, 0.93, 0.8715], ["O", 0.628, 0.9845, 0.9072], ["Hf", 0.2881, 0.1397, 0.7962], ["Hf", 0.8584, 0.5575, 0.9325], ["O", 0.3311, 0.1595, 0.6652], ["O", 0.4463, 0.8238, 0.8507], ["O", 0.7077, 0.4536, 0.7874], ["O", 0.651, 0.0865, 0.8324], ["Hf", 0.3603, 0.2016, 0.8694], ["O", 0.3375, 0.8449, 0.9125], ["Hf", 0.2189, 0.2025, 0.7001], ["Hf", 0.5032, 0.1513, 0.6915], ["N", 0.1984, 0.3532, 0.7286], ["O", 0.0117, 0.5492, 0.9051], ["O", 0.1863, 0.0211, 0.9021], ["Hf", 0.6722, 0.1701, 0.9314], ["N", 0.6844, 0.3522, 0.9578], ["O", 0.435, 0.5869, 0.8064], ["Hf", 0.5366, 0.4729, 0.8173], ["O", 0.0368, 0.8026, 0.8434], ["O", 0.5033, 0.5028, 0.9629], ["Hf", 0.7171, 0.2906, 0.8144], ["O", 0.6332, 0.2132, 0.7278], ["O", 0.4091, 0.2513, 0.7193], ["Hf", 0.9698, 0.4015, 0.8722], ["O", 0.9183, 0.0364, 0.9044], ["Hf", 0.8323, 0.8692, 0.937], ["O", 0.6333, 0.7477, 0.9082], ["Hf", 0.3029, 0.9816, 0.9331], ["O", 0.4825, 0.1667, 0.9096], ["Hf", 0.4804, 0.7896, 0.9272], ["O", 0.3604, 0.8215, 0.7868], ["Hf", 0.44, 0.9573, 0.8203], ["O", 0.5002, 0.1606, 0.7881], ["O", 0.163, 0.8314, 0.6647], ["Hf", 0.2201, 0.7991, 0.7542], ["O", 0.0038, 0.5148, 0.9625], ["O", 0.85, 0.3131, 0.7782], ["Hf", 0.1192, 0.1922, 0.9267], ["O", 0.8352, 0.6922, 0.9631], ["O", 0.8773, 0.4579, 0.8374], ["Hf", 0.5085, 0.3625, 0.9341], ["O", 0.4123, 0.3558, 0.7761], ["O", 0.3239, 0.651, 0.6678], ["O", 0.7329, 0.6188, 0.8346], ["O", 0.8803, 0.7718, 0.781], ["Hf", 0.4384, 0.827, 0.6989], ["Hf", 0.6973, 0.6477, 0.8792], ["Hf", 0.6563, 0.62, 0.6995], ["O", 0.3419, 0.1727, 0.9616], ["O", 0.6452, 0.3096, 0.6657], ["O", 0.9934, 0.9952, 0.6665], ["O", 0.0187, 0.4933, 0.6662], ["O", 0.0375, 0.6259, 0.7804], ["O", 0.5575, 0.3119, 0.8425], ["Hf", 0.7994, 0.9849, 0.6971], ["O", 0.4949, 0.5337, 0.8615], ["Hf", 0.1615, 0.5078, 0.9336], ["O", 0.3255, 0.3037, 0.8302], ["Hf", 0.8945, 0.5066, 0.7475], ["N", 0.4951, 0.9837, 0.6671], ["O", 0.1571, 0.4119, 0.7878], ["Hf", 0.9872, 0.956, 0.7583], ["N", 0.0829, 0.1342, 0.7888], ["O", 0.4971, 0.0055, 0.9609], ["O", 0.8134, 0.1656, 0.9611], ["O", 0.0772, 0.3375, 0.904], ["Hf", 0.5628, 0.3199, 0.751], ["Hf", 0.1559, 0.4829, 0.6956], ["O", 0.8994, 0.7632, 0.9054], ["O", 0.5124, 0.5933, 0.7312], ["Hf", 0.7585, 0.0392, 0.8697], ["Hf", 0.1159, 0.2726, 0.8256], ["O", 0.7185, 0.5021, 0.7267], ["O", 0.1691, 0.329, 0.667], ["N", 0.0077, 0.0188, 0.9597], ["O", 0.9242, 0.2109, 0.8462], ["O", 0.3367, 0.608, 0.9021], ["O", 0.1624, 0.4711, 0.8479], ["O", 0.8304, 0.1414, 0.6672], ["O", 0.8299, 0.8151, 0.7155], ["N", 0.1668, 0.3481, 0.9594], ["Hf", 0.3464, 0.5186, 0.7601], ["Hf", 0.9172, 0.6633, 0.8126], ["O", 0.657, 0.8393, 0.963], ["O", 0.8051, 0.8845, 0.8573], ["O", 0.7896, 0.2429, 0.8925], ["O", 0.032, 0.6955, 0.7246], ["O", 0.1309, 0.134, 0.8582], ["Hf", 0.3674, 0.6154, 0.8541], ["O", 0.9831, 0.4086, 0.7258], ["O", 0.3176, 0.0407, 0.836], ["N", 0.6809, 0.4857, 0.9058]]}, "definitions": "The barrier for holes is the channel's valence edge less the insulator's, and that for electrons is the insulator's conduction edge less the channel's. By our own rule, the glass's valence edge passes over one filled level for every 20 anions, which in oxides usually puts it 0.2 to 0.7 eV under the highest, and with nitrogen can put it further. Its conduction edge passes over up to as many empty levels that are spread over fewer than ten atoms.", "run_times": ["r²SCAN and HSE06 on the channel's crystal (8 atoms): 8 s on 16 vCPUs (Intel Xeon).", "melt, quench and vibrations of the glass with PET-MAD, 6 runs (99 atoms): 1,754 to 2,446 s each on 4 vCPUs (AMD EPYC).", "r²SCAN relaxation of the glass in the DFT code, 6 runs (99 atoms): 129 to 827 s each on 16 vCPUs (AMD EPYC, Intel Xeon).", "levels of the glass in the DFT code, once with HSE06 and twice with dielectric-dependent PBE0, 6 runs (99 atoms): 423 to 873 s each on 16 vCPUs (AMD EPYC, Intel Xeon).", "melt and quench of the insulator on the channel with PET-MAD, 10 runs (275 atoms): 788 to 2,543 s each on 16 vCPUs (AMD EPYC, Intel Xeon).", "r²SCAN relaxation of the stack in the DFT code, 10 runs (371 atoms): 254 to 537 s each on 16 vCPUs (AMD EPYC, Intel Xeon)."]}